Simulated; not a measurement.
{"formula": "FeWCl5", "space_group": "C2/c", "property": "orbital make-up of the electronic states", "method": {"name": "r²SCAN+U+rVV10 (U = 2.5 eV on Fe and 3 eV on W), with Löwdin's projections of the states", "program": "our DFT code", "known_error": "In our tests on eleven compounds of Cr to Ni, VASP's U, which acts on other orbitals than our DFT code's, gave the d states 1 to 9 points more of the valence edge, in one made the lowest empty state another band's, and moved the d states' centre up by up to 0.4 eV and the anion's p down by up to 0.6 in the five where those were compared, while another choice of orbitals often changes a share by 10 to 60% of itself."}, "notes": ["Our DFT code projects the states on free atoms' orbitals, made orthogonal by Löwdin's method, and our own script averages over energy, so counts and shares are approximate.", "A shell's centre is the mean energy of the middle 80% of its filled states, over all its element's atoms, and its marks are the means around their 10% and 90% points. Its count includes its share of the bonds, so a formally empty shell has one too.", "Energies are from the valence-band top, and states are counted down to −12 eV, or −17 for W 5d and Cl 3p. A shell may have gaps between its marks, so its centre is a mean and needn't be a level. Weight in a distant band can pull a mark far out, and the centre too.", "The U lowers the filled states of the shell that it acts on and raises the empty ones, so these figures depend on its size.", "The shares of the highest filled and the lowest empty state are means over any states that are degenerate with them. Those within 0.3 eV can differ, since a flatter band nearby can outweigh that state.", "The rest of the states lies in shells that aren't named, such as most elements' outer s, or in no orbital, as between the atoms. Most metals' empty p shells aren't projected on, so their neighbours' counts and shares take in part of that weight.", "These states are calculated without spin–orbit coupling, which would split W 5d.", "The remaining notes are on the crystal's structure and ground state.", "The magnetic orders were compared without spin–orbit coupling, which is strong on W, and can change which is lowest.", "r²SCAN+U+rVV10 can choose the wrong magnetic order, or give one to a crystal that really has none."], "caution": "The crystal's structure or ground state is in some doubt; see the notes after the results.", "values": {"filled_shells": {"Fe 3d": {"electrons_per_atom": 6.2, "centre_eV": -3.76, "lower_mark_eV": -5.5, "upper_mark_eV": -0.6}, "W 5d": {"electrons_per_atom": 4.4, "centre_eV": -2.77, "lower_mark_eV": null, "upper_mark_eV": -0.2}, "Cl 3p": {"electrons_per_atom": 5.5, "centre_eV": -3.15, "lower_mark_eV": -5.1, "upper_mark_eV": -1.3}}, "shares_within_0.3_eV_of_the_valence_band_top_percent": {"W 5d": 43, "Cl 3p": 40, "Fe 3d": 15, "the rest": 1}, "shares_within_0.3_eV_of_the_conduction_band_bottom_percent": {"Fe 3d": 91, "Cl 3p": 4, "W 5d": 2, "the rest": 3}, "shares_of_the_highest_filled_state_percent": {"W 5d": 43, "Cl 3p": 42, "Fe 3d": 14, "the rest": 1}, "shares_of_the_lowest_empty_state_percent": {"Fe 3d": 89, "Cl 3p": 5, "W 5d": 2, "the rest": 3}}, "structure": {"cell": {"a": 6.289, "b": 17.773, "c": 11.828, "beta": 99.97}, "sites": [["Fe", "4e", 0, 0.0437, 0.25], ["Fe", "4e", 0, 0.6577, 0.25], ["W", "4e", 0, 0.2532, 0.25], ["W", "4e", 0, 0.448, 0.25], ["Cl", "8f", 0.1182, 0.3506, 0.1265], ["Cl", "8f", 0.1392, 0.0459, 0.6305], ["Cl", "8f", 0.1229, 0.4502, 0.6324], ["Cl", "8f", 0.1225, 0.1514, 0.1319], ["Cl", "8f", 0.1388, 0.2527, 0.6312]], "relaxed_in": "r²SCAN+U+rVV10 (U = 2.5 eV on Fe and 3 eV on W)", "starting_structure": "a measured one from the Crystallography Open Database"}, "ground_state": {"method": "r²SCAN+U+rVV10", "program": "our DFT code", "energy_above_hull_meV_per_atom": 13, "magnetic_order": "ferrimagnetic"}, "notes_on_the_results": {"notes": ["Part of W 5d lies far down, among the s bands, which pull its lower mark down to −7.4 eV, so that isn't given as a value.", "The remaining notes are on the crystal's structure and ground state.", "Its cell's b ends 6% longer than in the measured structure from which it began, which is beyond the usual error.", "Its opposed Fe and W moments are equal, as in an antiferromagnet, and it counts as ferrimagnetic only because no symmetry relates their sites.", "The electrons with a U may settle in several states, and this is the lowest that a search found in this cell.", "The gap in r²SCAN+U+rVV10 may be too narrow, but a U on Mo or W can also open a gap in a crystal that is really a metal.", "A U works against bonds between atoms of Mo or W, and favours moments in their place: in our tests with r²SCAN, it removed the pairs of MoO₂'s measured structure, and took the real La₂Mo₂O₇ from 9 to 67 meV per atom above the hull. Here such atoms have moments and lie near enough to bond, so those moments, the structure and any gap may be false, and the crystal may seem more stable than it is."]}, "run_times": {"this_property": ["Our DFT code, r²SCAN+U+rVV10 single point with density of states (28 atoms, 75 k-points, 500-point k-mesh for the density of states, spin-polarised): 5.0 min on 16 vCPUs (AMD EPYC)."]}}